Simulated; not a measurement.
{"formula": "UO2(OH)2", "space_group": "Pbca", "property": "orbital make-up of the electronic states", "method": {"name": "r²SCAN+rVV10, with Löwdin's projections of the states", "program": "our DFT code", "known_error": "In our tests on 61 crystals, our DFT code and VASP agreed within 0.05 eV on a centre and 1 point on a share nine times in ten, but another choice of orbitals often changes a share by 10 to 60% of itself, and typically moves a centre by 0.1 eV, or by 0.3 for an early metal's d and 0.7 for a metal's p."}, "notes": ["Our DFT code projects the states on free atoms' orbitals, made orthogonal by Löwdin's method, and our own script averages over energy, so counts and shares are approximate.", "A shell's centre is the mean energy of the middle 80% of its filled states, over all its element's atoms, and its marks are the means around their 10% and 90% points. Its count includes its share of the bonds, so a formally empty shell has one too.", "What a shell has below the lowest energy that is counted, as in the 2s bands of N, O and F, is left out, so its count can be short.", "Energies are from the valence-band top, and states are counted down to −12 eV. A shell may have gaps between its marks, so its centre is a mean and needn't be a level. Weight in a distant band can pull a mark far out, and the centre too.", "In reality the 5f states of U are much changed by spin–orbit coupling and by correlation, which are left out, so their figures are only a rough guide.", "The shares of the highest filled and the lowest empty state are means over any states that are degenerate with them. Those within 0.3 eV can differ, since a flatter band nearby can outweigh that state.", "The rest of the states lies in shells that aren't named, such as most elements' outer s, or in no orbital, as between the atoms. Most metals' empty p shells aren't projected on, so their neighbours' counts and shares take in part of that weight.", "The d shell of U is wide enough to take in part of the neighbours' states, so its weight in the filled states can be too high.", "The remaining notes are on the crystal's structure and ground state.", "Where empty 5f levels set the gap, that in r²SCAN+rVV10 can be far narrower than a hybrid functional's, and we haven't tested it against measurement.", "With spin–orbit coupling a gap in r²SCAN+rVV10 is usually too narrow, so it needn't be nearer the real one than the gap without."], "caution": "The crystal's structure or ground state is in some doubt; see the notes after the results.", "values": {"filled_shells": {"U 6d": {"electrons_per_atom": 1.7, "centre_eV": -2.76, "lower_mark_eV": -5.3, "upper_mark_eV": -1.5}, "U 5f": {"electrons_per_atom": 2.6, "centre_eV": -1.3, "lower_mark_eV": -3.2, "upper_mark_eV": -0.1}, "O 2p": {"electrons_per_atom": 4.6, "centre_eV": -2.12, "lower_mark_eV": -5.1, "upper_mark_eV": -0.5}, "H 1s": {"electrons_per_atom": 0.3, "centre_eV": -5.22, "lower_mark_eV": -6.4, "upper_mark_eV": -3.6}}, "shares_within_0.3_eV_of_the_valence_band_top_percent": {"O 2p": 58, "U 5f": 32, "U 6d": 1, "the rest": 9}, "shares_within_0.3_eV_of_the_conduction_band_bottom_percent": {"U 5f": 98, "O 2p": 1}, "shares_of_the_highest_filled_state_percent": {"O 2p": 67, "U 5f": 24, "the rest": 9}, "shares_of_the_lowest_empty_state_percent": {"U 5f": 99}}, "structure": {"cell": {"a": 5.631, "b": 6.169, "c": 9.836}, "sites": [["U", "4a", 0, 0, 0], ["O", "8c", 0.146, 0.036, 0.1615], ["O", "8c", 0.1823, 0.1986, 0.4189], ["H", "8c", 0.1534, 0.1634, 0.323]], "relaxed_in": "r²SCAN+rVV10", "starting_structure": "a calculated one from the Materials Project"}, "ground_state": {"method": "r²SCAN+rVV10", "program": "our DFT code", "energy_above_hull_meV_per_atom": 13, "magnetic_order": "none"}, "notes_on_the_results": {"notes": ["The remaining notes are on the crystal's structure and ground state.", "The crystal lies 13 meV per atom above another structure of this formula, one from the Materials Project in space group Cmce."]}, "run_times": {"this_property": ["Our DFT code, r²SCAN+rVV10 single point with density of states (28 atoms, 60 k-points, 540-point k-mesh for the density of states): 51 s on 16 vCPUs (AMD EPYC)."]}}